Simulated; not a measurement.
{"formula": "Hf3P2", "space_group": "Pnma", "property": "optical response and colour of a metal", "method": {"name": "r²SCAN", "program": "dft", "known_error": "In our tests on 21 metals, its reflectance near 633 nm missed the measured one by 4 percentage points in the median, but by 19 to 28 in copper, TiN and AuAl₂, and in an earlier test by 38 in VN."}, "notes": ["The spectrum is that of independent particles, without local fields or spin–orbit coupling. The free electrons' damping isn't calculated, but taken as 0.1 eV. The transitions between bands are smeared by 0.1 eV, and their lifetimes, which would smooth peaks and dips, are left out.", "A reflectance is a flat surface's at normal incidence, and the colour is that of its mirror reflection in daylight. They and ε are means over polarisations. The film is free-standing and has that mean ε, and the sunlight is AM1.5G. The sphere is far smaller than the wavelength, and a value for a range is a mean over photon energy.", "The lowest plasmon is taken as the first energy at which ε₁ rises through zero with an ε₂ under 2, or under 5 if that zero is sharp. The strongest peak of energy loss can lie far higher. Over 8 eV ε₁ often grazes zero, so the plasmon can be many eV wide, and another zero could have counted. Its energy hasn't been tested against measurement."], "structure": {"cell": {"a": 10.174, "b": 3.583, "c": 9.823}, "sites": [["Hf", "4c", 0.0454, 0.25, 0.1269], ["Hf", "4c", 0.216, 0.25, 0.7983], ["Hf", "4c", 0.3745, 0.25, 0.0659], ["P", "4c", 0.307, 0.25, 0.5015], ["P", "4c", 0.4724, 0.25, 0.8222]], "relaxed_in": "r²SCAN", "starting_structure": "a measured one from the Crystallography Open Database"}, "values": {"unscreened_plasma_energy_of_free_electrons_eV": 2.47, "least_unscreened_plasma_energy_over_polarisations_eV": 2.19, "polarisation_of_plasmon_and_onset": "along c", "lowest_plasmon_eV": 20.11, "interband_onset_eV": null, "reflectance_percent": {"450 nm": 43, "550 nm": 50, "633 nm": 51, "650 nm": 52}, "permittivity_at_633_nm": {"ε1": 2.5, "ε2": 19}, "interband_ε2": {"0.5 eV": 54, "0.75 eV": 35, "1 eV": 33, "1.25 eV": 26, "1.5 eV": 25, "2 eV": 19, "3 eV": 12, "5 eV": 10}, "colour_CIELAB": {"L*": 76, "a*": -1, "b*": 7, "C*": 7}, "sunlight_absorbed_by_an_opaque_piece_percent": 47, "daylight_through_a_10_nm_film_percent": 26, "width_of_hyperbolic_range_eV": 0.0, "absorption_of_a_small_sphere_in_water_um2_per_um3": {"400 to 700 nm": 15, "700 to 1350 nm": 5.1}, "mean_interband_ε2_from_800_to_2500_nm": 32}, "ground_state": {"method": "r²SCAN", "program": "dft", "energy_above_hull_meV_per_atom": 0, "magnetic_order": "none"}, "notes_on_the_results": {"notes": ["The free electrons' plasma energy is 2.47 eV (2.3 along a, 2.2 along b and 2.8 along c). The plasmon is given for light polarised along c, where the crystal conducts best. That polarisation's ε₁ first rises through zero at 0.79 eV, but with an ε₂ of 33 that is too damped to count as a plasmon. The lowest zero that is sharp, or has little loss, is the plasmon at 20.11 eV.", "For light polarised along c, the ε₂ of the transitions between bands is already over 1 at 0.3 eV, the lowest energy that is looked at, so no onset is given. A clear window, in which it stays under 1 just above the plasmon, is looked for only where the plasmon lies under 5 eV.", "At 633 nm, by axis, ε is 2.7 + 20i along a, −1.4 + 16i along b and 6.3 + 20i along c. Depending on the polarisation, it reflects 52% along a, 52% along b and 49% along c, a contrast of 3 points.", "The absorption of a small sphere of it in water has no strong, clear peak between 0.5 and 5 eV, but rises to 43 μm² per μm³ by 5 eV. The sphere's plasmon needs ε₁ near −3.5 and a small ε₂.", "From 6.09 eV to 6.46 eV, ε₁ is negative for one polarisation and positive for another, and that is the widest of several such stretches. But to count as hyperbolic it has to be larger in size than ε₂ in both, and no such range is 0.05 eV wide. Within that stretch it comes nearest at 6.21 eV, where ε is 0.74 + 10i along a, −0.37 + 10i along b and −0.78 + 10i along c."]}, "run_times": {"this_property": ["r²SCAN single point with independent-particle optics (20 atoms, 162 k-points, 165 empty bands): 74 min on 16 vCPUs (AMD EPYC)."]}}